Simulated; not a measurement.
{"formula": "Ba2Cd2Sb3", "space_group": "C2/m", "property": "electronic permittivity and Born charges", "method": {"name": "HSE06 perturbation theory, with the ions held, on the structure from r²SCAN+rVV10", "program": "dft", "known_error": "In our tests of HSE06 on 19 crystals without moments, the electronic permittivity was typically 2% from the measured one, and at worst 35% too low."}, "notes": ["The structure's stability wasn't tested in HSE06.", "The values leave out spin–orbit coupling."], "caution": "Some of these results are doubtful; see the notes after them.", "values": {"electronic_permittivity": null, "refractive_index": null, "principal_refractive_indices": null, "birefringence": null, "reflectance_below_the_gap": null, "electronic_polarisability_Å3_per_formula_unit": null, "electronic_permittivity_tensor": null, "born_charges_e": null}, "structure": {"cell": {"a": 18.131, "b": 4.846, "c": 13.45, "beta": 126.84}, "sites": [["Ba", "4i", 0.1018, 0, 0.4439], ["Ba", "4i", 0.2359, 0, 0.8372], ["Cd", "4i", 0.0908, 0, 0.1529], ["Cd", "4i", 0.4581, 0, 0.1897], ["Sb", "4i", 0.1126, 0, 0.9572], ["Sb", "4i", 0.3454, 0, 0.6971], ["Sb", "4i", 0.4193, 0, 0.375]], "relaxed_in": "r²SCAN+rVV10", "starting_structure": "a measured one from the Crystallography Open Database"}, "ground_state": {"method": "r²SCAN+rVV10", "program": "dft", "energy_above_hull_meV_per_atom": 0, "magnetic_order": "none"}, "notes_on_the_results": {"notes": ["The numbers that follow are only as calculated, and are too unsure to count as results. The response to a field didn't converge with the k-points of our usual mesh, and no finer one was run.", "Electronic permittivity ε∞, with the ions held: 11.29 along b, and from 10.36 to 11.59 in the plane of a and c, with a mean of 11.08. Well below the gap and above the vibrations, the mean gives a refractive index of 3.329, and the birefringence is 0.185.", "Born charges in e, as means over directions, with their range over an element's sites: Ba +2.58 to +2.65, Cd +1.89 to +1.98, Sb −3.36 to −2.44.", "Where the gap without exact exchange is narrow or closed, as it is here, HSE06's electronic permittivity can be far off.", "The remaining notes are on the crystal's structure and ground state.", "In r²SCAN+rVV10, a gap as narrow as this crystal's is often half the real one, or less."]}, "run_times": {"this_property": ["HSE06 single point (14 atoms, 20 k-points): 63 s on 16 vCPUs (Intel Xeon).", "HSE06 DFPT permittivity and Born charges with their ground state (14 atoms, 20 k-points): 26 min on 32 vCPUs (Intel Xeon).", "Together these used 14 vCPU-hours."]}}